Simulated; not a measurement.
{"material": "amorphous Ti₀.₆Er₀.₄O₁.₈ on GaN", "family": "amorphous insulators on GaN and silicon carbide", "design": {"channel": "GaN", "host": "Ti", "guest": "Er", "share": 0.4, "nitrogen": 0}, "what": "one periodic stack of amorphous Ti₀.₆Er₀.₄O₁.₈ and GaN(0001), with two interfaces", "formula": "Er16Ga120Ti24H18N120O81", "method": "Quenched from the melt with the learned potential PET-MAD, and partly relaxed in r²SCAN (our DFT code) with the channel's inner planes held. The barriers use this stack's line-up, HSE06 edges for the channel, and dielectric-dependent PBE0 edges for the vibrating glass. The channel is two mirrored halves, whose backs are capped with hydrogen and face each other across a gap.", "check_against_measurements": {"summary": "Barriers for holes were compared with 18 photoemission values from three groups, mostly of simple oxides on GaN. A change of insulator within one group's values was 0.63 eV off, against 1.03 eV for predicting no change, but among the metal oxides alone it was hardly better than predicting no change. Barriers for electrons failed the same check (1.6 eV off, no better than no change), and oxynitrides, the interface's own dipole and the other properties are unchecked.", "properties": {"barrier for holes": {"bar": "missed, with an error in a change of 0.63 eV, where 0.5 was allowed and predicting no change gives 1.03", "least_change_taken_as_resolved": "0.65 eV"}}, "failed": {"barrier for electrons": "an error in a change of 1.63 eV, against a bar of 0.50 and 1.60 for predicting no change"}}, "caveats": ["The learned potential treated Er as Y. DFT has Er with its 4f shell in the core, so the edges leave out any 4f levels.", "The hybrid's gaps of these glasses can miss those of real films by about 2 eV either way. Silica's is 9.9 eV against a measured 8.9 (Afanas'ev and Stesmans, 2000), and MgO's barriers on GaN are 2.3 eV for holes and 0.1 for electrons, against a measured 1.2 and 2.8 (Supardan and colleagues, 2019)."], "caution": "Some of these results are doubtful; see the notes after them.", "against_photoemission": "This very pair wasn't compared. In the check's TiO₂ on GaN, the insulator's conduction edge over the channel's valence edge is 0.53 eV above one group's measured value, and the barrier for holes is 0.34 eV above one group's measured value. This design may miss by another amount.", "quench_ps": 13.8, "barriers_ev": {"electrons": 0.943, "holes": 1.023}, "r2scan_gap_at_one_k_point_ev": 2.215, "largest_force_left_ev_angstrom": 0.06, "structure_from_learned_potential": {"lattice_angstrom": [[9.567, 5.524, 0.0], [-9.567, 5.524, 0.0], [0.0, 0.0, 45.912]], "sites_fractional": [["Ga", 0.9975, 0.4984, 0.6058], ["Ga", 0.1669, 0.8367, 0.6112], ["Ga", 0.9975, 0.996, 0.6094], ["Ga", 0.1623, 0.3306, 0.6101], ["Ga", 0.3233, 0.6613, 0.6138], ["Ga", 0.331, 0.1672, 0.6106], ["Ga", 0.4939, 0.495, 0.6111], ["Ga", 0.6683, 0.8322, 0.6127], ["Ga", 0.4985, 0.0009, 0.6122], ["Ga", 0.6693, 0.3319, 0.6118], ["Ga", 0.8338, 0.6615, 0.6083], ["Ga", 0.8312, 0.1641, 0.6106], ["N", 0.1662, 0.6706, 0.5966], ["N", 0.3343, 0.0017, 0.5972], ["N", 0.1633, 0.1654, 0.5964], ["N", 0.3293, 0.4999, 0.5976], ["N", 0.4961, 0.8295, 0.6003], ["N", 0.5011, 0.3313, 0.5979], ["N", 0.6638, 0.6631, 0.5976], ["N", 0.8318, 0.9979, 0.5969], ["N", 0.6647, 0.1641, 0.5971], ["N", 0.8284, 0.4942, 0.5947], ["N", 0.9994, 0.8306, 0.5964], ["N", 0.9964, 0.3278, 0.5958], ["Ga", 0.168, 0.6684, 0.5542], ["Ga", 0.3339, 0.0004, 0.5547], ["Ga", 0.1664, 0.1667, 0.5542], ["Ga", 0.3329, 0.5006, 0.5549], ["Ga", 0.4994, 0.8326, 0.556], ["Ga", 0.5007, 0.3331, 0.5549], ["Ga", 0.6659, 0.6664, 0.5548], ["Ga", 0.8329, 0.9996, 0.5545], ["Ga", 0.6664, 0.1666, 0.5547], ["Ga", 0.8317, 0.4986, 0.5532], ["Ga", 0.0005, 0.833, 0.554], ["Ga", 0.9994, 0.3314, 0.5537], ["N", 0.0, 0.5, 0.5406], ["N", 0.1667, 0.8333, 0.5406], ["N", 0.0, 0.0, 0.5406], ["N", 0.1667, 0.3333, 0.5406], ["N", 0.3333, 0.6667, 0.5406], ["N", 0.3333, 0.1667, 0.5406], ["N", 0.5, 0.5, 0.5406], ["N", 0.6667, 0.8333, 0.5406], ["N", 0.5, 0.0, 0.5406], ["N", 0.6667, 0.3333, 0.5406], ["N", 0.8333, 0.6667, 0.5406], ["N", 0.8333, 0.1667, 0.5406], ["Ga", 0.0, 0.5, 0.498], ["Ga", 0.1667, 0.8333, 0.498], ["Ga", 0.0, 0.0, 0.498], ["Ga", 0.1667, 0.3333, 0.498], ["Ga", 0.3333, 0.6667, 0.498], ["Ga", 0.3333, 0.1667, 0.498], ["Ga", 0.5, 0.5, 0.498], ["Ga", 0.6667, 0.8333, 0.498], ["Ga", 0.5, 0.0, 0.498], ["Ga", 0.6667, 0.3333, 0.498], ["Ga", 0.8333, 0.6667, 0.498], ["Ga", 0.8333, 0.1667, 0.498], ["N", 0.1667, 0.6667, 0.484], ["N", 0.3333, 1.0, 0.484], ["N", 0.1667, 0.1667, 0.484], ["N", 0.3333, 0.5, 0.484], ["N", 0.5, 0.8333, 0.484], ["N", 0.5, 0.3333, 0.484], ["N", 0.6667, 0.6667, 0.484], ["N", 0.8333, 1.0, 0.484], ["N", 0.6667, 0.1667, 0.484], ["N", 0.8333, 0.5, 0.484], ["N", 0.0, 0.8333, 0.484], ["N", 1.0, 0.3333, 0.484], ["Ga", 0.1667, 0.6667, 0.4414], ["Ga", 0.3333, 1.0, 0.4414], ["Ga", 0.1667, 0.1667, 0.4414], ["Ga", 0.3333, 0.5, 0.4414], ["Ga", 0.5, 0.8333, 0.4414], ["Ga", 0.5, 0.3333, 0.4414], ["Ga", 0.6667, 0.6667, 0.4414], ["Ga", 0.8333, 1.0, 0.4414], ["Ga", 0.6667, 0.1667, 0.4414], ["Ga", 0.8333, 0.5, 0.4414], ["Ga", 0.0, 0.8333, 0.4414], ["Ga", 1.0, 0.3333, 0.4414], ["N", 0.0, 0.5, 0.4275], ["N", 0.1667, 0.8333, 0.4275], ["N", 0.0, 0.0, 0.4275], ["N", 0.1667, 0.3333, 0.4275], ["N", 0.3333, 0.6667, 0.4275], ["N", 0.3333, 0.1667, 0.4275], ["N", 0.5, 0.5, 0.4275], ["N", 0.6667, 0.8333, 0.4275], ["N", 0.5, 0.0, 0.4275], ["N", 0.6667, 0.3333, 0.4275], ["N", 0.8333, 0.6667, 0.4275], ["N", 0.8333, 0.1667, 0.4275], ["Ga", 0.0, 0.5, 0.3848], ["Ga", 0.1667, 0.8333, 0.3848], ["Ga", 0.0, 0.0, 0.3848], ["Ga", 0.1667, 0.3333, 0.3848], ["Ga", 0.3333, 0.6667, 0.3848], ["Ga", 0.3333, 0.1667, 0.3848], ["Ga", 0.5, 0.5, 0.3848], ["Ga", 0.6667, 0.8333, 0.3848], ["Ga", 0.5, 0.0, 0.3848], ["Ga", 0.6667, 0.3333, 0.3848], ["Ga", 0.8333, 0.6667, 0.3848], ["Ga", 0.8333, 0.1667, 0.3848], ["N", 0.1667, 0.6667, 0.3709], ["N", 0.3333, 1.0, 0.3709], ["N", 0.1667, 0.1667, 0.3709], ["N", 0.3333, 0.5, 0.3709], ["N", 0.5, 0.8333, 0.3709], ["N", 0.5, 0.3333, 0.3709], ["N", 0.6667, 0.6667, 0.3709], ["N", 0.8333, 1.0, 0.3709], ["N", 0.6667, 0.1667, 0.3709], ["N", 0.8333, 0.5, 0.3709], ["N", 0.0, 0.8333, 0.3709], ["N", 1.0, 0.3333, 0.3709], ["H", 0.3333, 1.0, 0.3487], ["H", 0.1667, 0.1667, 0.3487], ["H", 0.3333, 0.5, 0.3487], ["H", 0.5, 0.8333, 0.3487], ["H", 0.6667, 0.6667, 0.3487], ["H", 0.6667, 0.1667, 0.3487], ["H", 0.8333, 0.5, 0.3487], ["H", 0.0, 0.8333, 0.3487], ["H", 1.0, 0.3333, 0.3487], ["Ga", 0.002, 0.5014, 0.0019], ["Ga", 0.1713, 0.8351, 0.0007], ["Ga", 0.0079, 0.0011, 0.0028], ["Ga", 0.1677, 0.3363, 0.0011], ["Ga", 0.3365, 0.6665, 0.0011], ["Ga", 0.3382, 0.1703, 0.0017], ["Ga", 0.501, 0.5015, 0.9971], ["Ga", 0.6703, 0.8356, 0.999], ["Ga", 0.5048, 0.0017, 0.9982], ["Ga", 0.6688, 0.3342, 0.0002], ["Ga", 0.836, 0.6683, 0.9996], ["Ga", 0.8385, 0.1732, 0.9997], ["N", 0.1698, 0.6686, 0.0142], ["N", 0.3381, 0.0029, 0.0144], ["N", 0.172, 0.1721, 0.0149], ["N", 0.3375, 0.5001, 0.0142], ["N", 0.5039, 0.8343, 0.0139], ["N", 0.504, 0.3382, 0.0133], ["N", 0.6672, 0.6658, 0.0129], ["N", 0.8386, 0.0042, 0.0135], ["N", 0.6702, 0.169, 0.0135], ["N", 0.8337, 0.5012, 0.0146], ["N", 0.0025, 0.8311, 0.0147], ["N", 0.0028, 0.3359, 0.0154], ["Ga", 0.1673, 0.667, 0.0567], ["Ga", 0.3345, 0.0003, 0.0565], ["Ga", 0.1677, 0.168, 0.0571], ["Ga", 0.3346, 0.5, 0.0564], ["Ga", 0.501, 0.8339, 0.0561], ["Ga", 0.501, 0.335, 0.0562], ["Ga", 0.6662, 0.6662, 0.0557], ["Ga", 0.8333, 0.0005, 0.0562], ["Ga", 0.6669, 0.1667, 0.0561], ["Ga", 0.8331, 0.5002, 0.0566], ["Ga", 0.0, 0.8321, 0.0569], ["Ga", 0.0001, 0.3332, 0.0571], ["N", 0.0, 0.5, 0.0705], ["N", 0.1667, 0.8333, 0.0705], ["N", 0.0, 0.0, 0.0705], ["N", 0.1667, 0.3333, 0.0705], ["N", 0.3333, 0.6667, 0.0705], ["N", 0.3333, 0.1667, 0.0705], ["N", 0.5, 0.5, 0.0705], ["N", 0.6667, 0.8333, 0.0705], ["N", 0.5, 0.0, 0.0705], ["N", 0.6667, 0.3333, 0.0705], ["N", 0.8333, 0.6667, 0.0705], ["N", 0.8333, 0.1667, 0.0705], ["Ga", 0.0, 0.5, 0.1131], ["Ga", 0.1667, 0.8333, 0.1131], ["Ga", 0.0, 0.0, 0.1131], ["Ga", 0.1667, 0.3333, 0.1131], ["Ga", 0.3333, 0.6667, 0.1131], ["Ga", 0.3333, 0.1667, 0.1131], ["Ga", 0.5, 0.5, 0.1131], ["Ga", 0.6667, 0.8333, 0.1131], ["Ga", 0.5, 0.0, 0.1131], ["Ga", 0.6667, 0.3333, 0.1131], ["Ga", 0.8333, 0.6667, 0.1131], ["Ga", 0.8333, 0.1667, 0.1131], ["N", 0.1667, 0.6667, 0.1271], ["N", 0.3333, 1.0, 0.1271], ["N", 0.1667, 0.1667, 0.1271], ["N", 0.3333, 0.5, 0.1271], ["N", 0.5, 0.8333, 0.1271], ["N", 0.5, 0.3333, 0.1271], ["N", 0.6667, 0.6667, 0.1271], ["N", 0.8333, 1.0, 0.1271], ["N", 0.6667, 0.1667, 0.1271], ["N", 0.8333, 0.5, 0.1271], ["N", 0.0, 0.8333, 0.1271], ["N", 1.0, 0.3333, 0.1271], ["Ga", 0.1667, 0.6667, 0.1697], ["Ga", 0.3333, 1.0, 0.1697], ["Ga", 0.1667, 0.1667, 0.1697], ["Ga", 0.3333, 0.5, 0.1697], ["Ga", 0.5, 0.8333, 0.1697], ["Ga", 0.5, 0.3333, 0.1697], ["Ga", 0.6667, 0.6667, 0.1697], ["Ga", 0.8333, 1.0, 0.1697], ["Ga", 0.6667, 0.1667, 0.1697], ["Ga", 0.8333, 0.5, 0.1697], ["Ga", 0.0, 0.8333, 0.1697], ["Ga", 1.0, 0.3333, 0.1697], ["N", 0.0, 0.5, 0.1836], ["N", 0.1667, 0.8333, 0.1836], ["N", 0.0, 0.0, 0.1836], ["N", 0.1667, 0.3333, 0.1836], ["N", 0.3333, 0.6667, 0.1836], ["N", 0.3333, 0.1667, 0.1836], ["N", 0.5, 0.5, 0.1836], ["N", 0.6667, 0.8333, 0.1836], ["N", 0.5, 0.0, 0.1836], ["N", 0.6667, 0.3333, 0.1836], ["N", 0.8333, 0.6667, 0.1836], ["N", 0.8333, 0.1667, 0.1836], ["Ga", 0.0, 0.5, 0.2263], ["Ga", 0.1667, 0.8333, 0.2263], ["Ga", 0.0, 0.0, 0.2263], ["Ga", 0.1667, 0.3333, 0.2263], ["Ga", 0.3333, 0.6667, 0.2263], ["Ga", 0.3333, 0.1667, 0.2263], ["Ga", 0.5, 0.5, 0.2263], ["Ga", 0.6667, 0.8333, 0.2263], ["Ga", 0.5, 0.0, 0.2263], ["Ga", 0.6667, 0.3333, 0.2263], ["Ga", 0.8333, 0.6667, 0.2263], ["Ga", 0.8333, 0.1667, 0.2263], ["N", 0.1667, 0.6667, 0.2402], ["N", 0.3333, 1.0, 0.2402], ["N", 0.1667, 0.1667, 0.2402], ["N", 0.3333, 0.5, 0.2402], ["N", 0.5, 0.8333, 0.2402], ["N", 0.5, 0.3333, 0.2402], ["N", 0.6667, 0.6667, 0.2402], ["N", 0.8333, 1.0, 0.2402], ["N", 0.6667, 0.1667, 0.2402], ["N", 0.8333, 0.5, 0.2402], ["N", 0.0, 0.8333, 0.2402], ["N", 1.0, 0.3333, 0.2402], ["H", 0.3333, 1.0, 0.2624], ["H", 0.1667, 0.1667, 0.2624], ["H", 0.3333, 0.5, 0.2624], ["H", 0.5, 0.8333, 0.2624], ["H", 0.6667, 0.6667, 0.2624], ["H", 0.6667, 0.1667, 0.2624], ["H", 0.8333, 0.5, 0.2624], ["H", 0.0, 0.8333, 0.2624], ["H", 1.0, 0.3333, 0.2624], ["O", 0.9837, 0.7101, 0.8727], ["O", 0.9877, 0.4831, 0.645], ["Ti", 0.1329, 0.1056, 0.8255], ["O", 0.7688, 0.6719, 0.7615], ["O", 0.8647, 0.2806, 0.7984], ["Ti", 0.5652, 0.9293, 0.7322], ["Ti", 0.9367, 0.1767, 0.7702], ["O", 0.3121, 0.3452, 0.9101], ["O", 0.4713, 0.5182, 0.7728], ["O", 0.9143, 0.35, 0.6932], ["Ti", 0.2059, 0.0139, 0.9435], ["O", 0.5709, 0.4518, 0.8287], ["O", 0.3212, 0.011, 0.9136], ["O", 0.2641, 0.5742, 0.8565], ["Ti", 0.1582, 0.1042, 0.7307], ["Ti", 0.3069, 0.4958, 0.9371], ["Er", 0.9468, 0.697, 0.7295], ["Er", 0.3244, 0.3525, 0.6844], ["O", 0.9749, 0.4842, 0.9623], ["O", 0.7022, 0.3273, 0.6527], ["O", 0.267, 0.6412, 0.6535], ["O", 0.8384, 0.6533, 0.9592], ["O", 0.6083, 0.6348, 0.8728], ["O", 0.0461, 0.0028, 0.9635], ["O", 0.9978, 0.0661, 0.7471], ["O", 0.7228, 0.8748, 0.8203], ["Er", 0.8545, 0.9998, 0.6812], ["O", 0.7703, 0.5415, 0.7], ["Ti", 0.7481, 0.2488, 0.8291], ["O", 0.5966, 0.8032, 0.7543], ["O", 0.2023, 0.7467, 0.8997], ["O", 0.0439, 0.6279, 0.6926], ["Ti", 0.8641, 0.5064, 0.6723], ["O", 0.788, 0.8009, 0.7087], ["Ti", 0.6668, 0.1537, 0.6714], ["O", 0.2955, 0.1734, 0.6498], ["O", 0.1144, 0.6614, 0.8228], ["O", 0.4825, 0.4957, 0.9554], ["O", 0.7045, 0.8308, 0.6516], ["O", 0.0301, 0.1483, 0.8016], ["O", 0.1522, 0.3457, 0.6507], ["Er", 0.6496, 0.6516, 0.8049], ["O", 0.2749, 0.1828, 0.8596], ["Ti", 0.1677, 0.8827, 0.8863], ["Er", 0.2581, 0.7861, 0.6849], ["Er", 0.6605, 0.6862, 0.9259], ["O", 0.8713, 0.1948, 0.9598], ["O", 0.4749, 0.6826, 0.8257], ["O", 0.196, 0.8575, 0.9604], ["O", 0.7033, 0.8411, 0.9601], ["Ti", 0.824, 0.4936, 0.9422], ["O", 0.8481, 0.6663, 0.8222], ["O", 0.835, 0.6253, 0.6476], ["Ti", 0.4635, 0.2731, 0.8406], ["Ti", 0.479, 0.1787, 0.731], ["O", 0.7147, 0.0814, 0.8437], ["O", 0.1073, 0.7222, 0.7604], ["O", 0.807, 0.1372, 0.6512], ["Er", 0.8452, 0.9885, 0.8619], ["O", 0.9002, 0.4211, 0.912], ["O", 0.6596, 0.9973, 0.6979], ["O", 0.1627, 0.3627, 0.961], ["O", 0.5115, 0.9925, 0.9596], ["Er", 0.332, 0.5603, 0.7426], ["Ti", 0.1632, 0.0223, 0.6703], ["Er", 0.8897, 0.0217, 0.9387], ["Ti", 0.1625, 0.2002, 0.8891], ["O", 0.1291, 0.9271, 0.7088], ["O", 0.3959, 0.7785, 0.7197], ["O", 0.7924, 0.8846, 0.903], ["O", 0.6692, 0.3489, 0.9591], ["O", 0.0164, 0.3423, 0.7514], ["O", 0.0014, 0.9773, 0.65], ["O", 0.232, 0.5591, 0.7865], ["Ti", 0.3893, 0.3244, 0.7711], ["O", 0.4063, 0.8551, 0.8079], ["O", 0.6487, 0.2229, 0.7102], ["O", 0.5418, 0.3234, 0.7557], ["O", 0.8635, 0.4626, 0.7468], ["O", 0.2307, 0.907, 0.8519], ["O", 0.5447, 0.3089, 0.8767], ["Ti", 0.5728, 0.8939, 0.829], ["O", 0.4697, 0.0135, 0.7473], ["O", 0.4442, 0.6605, 0.9118], ["O", 0.5142, 0.5678, 0.7123], ["O", 0.2191, 0.4776, 0.7017], ["Er", 0.0664, 0.5513, 0.8768], ["O", 0.8486, 0.4087, 0.85], ["Ti", 0.8383, 0.3077, 0.7298], ["O", 0.5089, 0.0306, 0.6531], ["Er", 0.6665, 0.6379, 0.6726], ["O", 0.1108, 0.1444, 0.6933], ["O", 0.122, 0.9407, 0.8039], ["O", 0.1636, 0.4853, 0.9146], ["Er", 0.7388, 0.5268, 0.8649], ["O", 0.3682, 0.1827, 0.7029], ["Er", 0.3717, 0.8329, 0.9325], ["Ti", 0.0252, 0.7917, 0.8323], ["O", 0.3301, 0.6504, 0.9611], ["O", 0.0013, 0.9363, 0.8481], ["O", 0.3413, 0.1733, 0.9606], ["Er", 0.4929, 0.3125, 0.924], ["O", 0.5644, 0.2011, 0.8222], ["O", 0.1049, 0.0258, 0.9076], ["O", 0.0021, 0.211, 0.9105], ["O", 0.1909, 0.8829, 0.6513], ["Er", 0.0087, 0.5115, 0.7837], ["Ti", 0.9969, 0.3494, 0.9346], ["Ti", 0.289, 0.6609, 0.8194], ["O", 0.4793, 0.4829, 0.651], ["Er", 0.2738, 0.9136, 0.779], ["O", 0.2949, 0.1031, 0.7564], ["Ti", 0.6584, 0.6943, 0.7366], ["Ti", 0.4609, 0.6612, 0.8709], ["O", 0.0527, 0.1833, 0.8571], ["Ti", 0.1099, 0.4604, 0.6709], ["O", 0.706, 0.5121, 0.9136], ["O", 0.7717, 0.1194, 0.7491], ["O", 0.5323, 0.8508, 0.8678], ["O", 0.3198, 0.2385, 0.8071], ["O", 0.2707, 0.3138, 0.7406]]}, "structure_after_r2scan": {"lattice_angstrom": [[9.567, 5.524, 0.0], [-9.567, 5.524, 0.0], [0.0, 0.0, 45.912]], "sites_fractional": [["Ga", 0.9978, 0.499, 0.6065], ["Ga", 0.1668, 0.837, 0.6115], ["Ga", 0.9971, 0.9961, 0.6097], ["Ga", 0.1625, 0.3312, 0.6102], ["Ga", 0.3231, 0.6619, 0.6142], ["Ga", 0.3304, 0.1674, 0.6113], ["Ga", 0.4943, 0.4955, 0.6116], ["Ga", 0.668, 0.8318, 0.6132], ["Ga", 0.4987, 0.0019, 0.6126], ["Ga", 0.6698, 0.3321, 0.6123], ["Ga", 0.8332, 0.6618, 0.6088], ["Ga", 0.8307, 0.1635, 0.6112], ["N", 0.1661, 0.6709, 0.5967], ["N", 0.3342, 0.0024, 0.5975], ["N", 0.163, 0.1656, 0.5966], ["N", 0.3296, 0.5004, 0.5978], ["N", 0.4963, 0.8303, 0.6005], ["N", 0.501, 0.3313, 0.5983], ["N", 0.6637, 0.6633, 0.5977], ["N", 0.8313, 0.9977, 0.5971], ["N", 0.6652, 0.1646, 0.5973], ["N", 0.8289, 0.4947, 0.5951], ["N", 0.9991, 0.8309, 0.5966], ["N", 0.9961, 0.3283, 0.5962], ["Ga", 0.168, 0.6685, 0.5544], ["Ga", 0.3339, 0.0007, 0.5549], ["Ga", 0.1663, 0.1667, 0.5544], ["Ga", 0.333, 0.5008, 0.5551], ["Ga", 0.4993, 0.8327, 0.5562], ["Ga", 0.5007, 0.3331, 0.5552], ["Ga", 0.6658, 0.6664, 0.555], ["Ga", 0.8328, 0.9997, 0.5547], ["Ga", 0.6664, 0.1666, 0.5549], ["Ga", 0.8318, 0.4988, 0.5535], ["Ga", 0.0004, 0.833, 0.5542], ["Ga", 0.9993, 0.3315, 0.554], ["N", 0.0, 0.5, 0.5406], ["N", 0.1667, 0.8333, 0.5406], ["N", 0.0, 0.0, 0.5406], ["N", 0.1667, 0.3333, 0.5406], ["N", 0.3333, 0.6667, 0.5406], ["N", 0.3333, 0.1667, 0.5406], ["N", 0.5, 0.5, 0.5406], ["N", 0.6667, 0.8333, 0.5406], ["N", 0.5, 0.0, 0.5406], ["N", 0.6667, 0.3333, 0.5406], ["N", 0.8333, 0.6667, 0.5406], ["N", 0.8333, 0.1667, 0.5406], ["Ga", 0.0, 0.5, 0.498], ["Ga", 0.1667, 0.8333, 0.498], ["Ga", 0.0, 0.0, 0.498], ["Ga", 0.1667, 0.3333, 0.498], ["Ga", 0.3333, 0.6667, 0.498], ["Ga", 0.3333, 0.1667, 0.498], ["Ga", 0.5, 0.5, 0.498], ["Ga", 0.6667, 0.8333, 0.498], ["Ga", 0.5, 0.0, 0.498], ["Ga", 0.6667, 0.3333, 0.498], ["Ga", 0.8333, 0.6667, 0.498], ["Ga", 0.8333, 0.1667, 0.498], ["N", 0.1667, 0.6667, 0.484], ["N", 0.3333, 1.0, 0.484], ["N", 0.1667, 0.1667, 0.484], ["N", 0.3333, 0.5, 0.484], ["N", 0.5, 0.8333, 0.484], ["N", 0.5, 0.3333, 0.484], ["N", 0.6667, 0.6667, 0.484], ["N", 0.8333, 1.0, 0.484], ["N", 0.6667, 0.1667, 0.484], ["N", 0.8333, 0.5, 0.484], ["N", 0.0, 0.8333, 0.484], ["N", 1.0, 0.3333, 0.484], ["Ga", 0.1667, 0.6667, 0.4414], ["Ga", 0.3333, 1.0, 0.4414], ["Ga", 0.1667, 0.1667, 0.4414], ["Ga", 0.3333, 0.5, 0.4414], ["Ga", 0.5, 0.8333, 0.4414], ["Ga", 0.5, 0.3333, 0.4414], ["Ga", 0.6667, 0.6667, 0.4414], ["Ga", 0.8333, 1.0, 0.4414], ["Ga", 0.6667, 0.1667, 0.4414], ["Ga", 0.8333, 0.5, 0.4414], ["Ga", 0.0, 0.8333, 0.4414], ["Ga", 1.0, 0.3333, 0.4414], ["N", 0.0, 0.5, 0.4275], ["N", 0.1667, 0.8333, 0.4275], ["N", 0.0, 0.0, 0.4275], ["N", 0.1667, 0.3333, 0.4275], ["N", 0.3333, 0.6667, 0.4275], ["N", 0.3333, 0.1667, 0.4275], ["N", 0.5, 0.5, 0.4275], ["N", 0.6667, 0.8333, 0.4275], ["N", 0.5, 0.0, 0.4275], ["N", 0.6667, 0.3333, 0.4275], ["N", 0.8333, 0.6667, 0.4275], ["N", 0.8333, 0.1667, 0.4275], ["Ga", 0.0, 0.5, 0.3848], ["Ga", 0.1667, 0.8333, 0.3848], ["Ga", 0.0, 0.0, 0.3848], ["Ga", 0.1667, 0.3333, 0.3848], ["Ga", 0.3333, 0.6667, 0.3848], ["Ga", 0.3333, 0.1667, 0.3848], ["Ga", 0.5, 0.5, 0.3848], ["Ga", 0.6667, 0.8333, 0.3848], ["Ga", 0.5, 0.0, 0.3848], ["Ga", 0.6667, 0.3333, 0.3848], ["Ga", 0.8333, 0.6667, 0.3848], ["Ga", 0.8333, 0.1667, 0.3848], ["N", 0.1667, 0.6667, 0.3709], ["N", 0.3333, 1.0, 0.3709], ["N", 0.1667, 0.1667, 0.3709], ["N", 0.3333, 0.5, 0.3709], ["N", 0.5, 0.8333, 0.3709], ["N", 0.5, 0.3333, 0.3709], ["N", 0.6667, 0.6667, 0.3709], ["N", 0.8333, 1.0, 0.3709], ["N", 0.6667, 0.1667, 0.3709], ["N", 0.8333, 0.5, 0.3709], ["N", 0.0, 0.8333, 0.3709], ["N", 1.0, 0.3333, 0.3709], ["H", 0.3333, 1.0, 0.3487], ["H", 0.1667, 0.1667, 0.3487], ["H", 0.3333, 0.5, 0.3487], ["H", 0.5, 0.8333, 0.3487], ["H", 0.6667, 0.6667, 0.3487], ["H", 0.6667, 0.1667, 0.3487], ["H", 0.8333, 0.5, 0.3487], ["H", 0.0, 0.8333, 0.3487], ["H", 1.0, 0.3333, 0.3487], ["Ga", 0.001, 0.5003, 0.0017], ["Ga", 0.1714, 0.8352, 0.0008], ["Ga", 0.0082, 0.0011, 0.0024], ["Ga", 0.1677, 0.3368, 0.0009], ["Ga", 0.3365, 0.6668, 0.0007], ["Ga", 0.3387, 0.1703, 0.0011], ["Ga", 0.5011, 0.5021, 0.9967], ["Ga", 0.6715, 0.8352, 0.9983], ["Ga", 0.5043, 0.0004, 0.9978], ["Ga", 0.6688, 0.3346, 0.9998], ["Ga", 0.8372, 0.6681, 0.9997], ["Ga", 0.8386, 0.1719, 0.9993], ["N", 0.1692, 0.6678, 0.014], ["N", 0.3384, 0.0033, 0.0142], ["N", 0.1727, 0.1725, 0.0144], ["N", 0.3379, 0.5005, 0.0138], ["N", 0.5048, 0.8336, 0.0136], ["N", 0.5038, 0.3385, 0.013], ["N", 0.6678, 0.6656, 0.0125], ["N", 0.8389, 0.0035, 0.0132], ["N", 0.6703, 0.1689, 0.0129], ["N", 0.8336, 0.5005, 0.0146], ["N", 0.0031, 0.8318, 0.0146], ["N", 0.0025, 0.3351, 0.0151], ["Ga", 0.1671, 0.6669, 0.0566], ["Ga", 0.3347, 0.0005, 0.0564], ["Ga", 0.1678, 0.168, 0.0568], ["Ga", 0.3347, 0.5002, 0.0562], ["Ga", 0.5011, 0.8339, 0.0559], ["Ga", 0.5009, 0.335, 0.056], ["Ga", 0.6662, 0.6662, 0.0555], ["Ga", 0.8333, 0.0004, 0.056], ["Ga", 0.6669, 0.1667, 0.0558], ["Ga", 0.8329, 0.5, 0.0566], ["Ga", 0.0001, 0.8323, 0.0569], ["Ga", 1.0, 0.3331, 0.0569], ["N", 0.0, 0.5, 0.0705], ["N", 0.1667, 0.8333, 0.0705], ["N", 0.0, 0.0, 0.0705], ["N", 0.1667, 0.3333, 0.0705], ["N", 0.3333, 0.6667, 0.0705], ["N", 0.3333, 0.1667, 0.0705], ["N", 0.5, 0.5, 0.0705], ["N", 0.6667, 0.8333, 0.0705], ["N", 0.5, 0.0, 0.0705], ["N", 0.6667, 0.3333, 0.0705], ["N", 0.8333, 0.6667, 0.0705], ["N", 0.8333, 0.1667, 0.0705], ["Ga", 0.0, 0.5, 0.1131], ["Ga", 0.1667, 0.8333, 0.1131], ["Ga", 0.0, 0.0, 0.1131], ["Ga", 0.1667, 0.3333, 0.1131], ["Ga", 0.3333, 0.6667, 0.1131], ["Ga", 0.3333, 0.1667, 0.1131], ["Ga", 0.5, 0.5, 0.1131], ["Ga", 0.6667, 0.8333, 0.1131], ["Ga", 0.5, 0.0, 0.1131], ["Ga", 0.6667, 0.3333, 0.1131], ["Ga", 0.8333, 0.6667, 0.1131], ["Ga", 0.8333, 0.1667, 0.1131], ["N", 0.1667, 0.6667, 0.1271], ["N", 0.3333, 1.0, 0.1271], ["N", 0.1667, 0.1667, 0.1271], ["N", 0.3333, 0.5, 0.1271], ["N", 0.5, 0.8333, 0.1271], ["N", 0.5, 0.3333, 0.1271], ["N", 0.6667, 0.6667, 0.1271], ["N", 0.8333, 1.0, 0.1271], ["N", 0.6667, 0.1667, 0.1271], ["N", 0.8333, 0.5, 0.1271], ["N", 0.0, 0.8333, 0.1271], ["N", 1.0, 0.3333, 0.1271], ["Ga", 0.1667, 0.6667, 0.1697], ["Ga", 0.3333, 1.0, 0.1697], ["Ga", 0.1667, 0.1667, 0.1697], ["Ga", 0.3333, 0.5, 0.1697], ["Ga", 0.5, 0.8333, 0.1697], ["Ga", 0.5, 0.3333, 0.1697], ["Ga", 0.6667, 0.6667, 0.1697], ["Ga", 0.8333, 1.0, 0.1697], ["Ga", 0.6667, 0.1667, 0.1697], ["Ga", 0.8333, 0.5, 0.1697], ["Ga", 0.0, 0.8333, 0.1697], ["Ga", 1.0, 0.3333, 0.1697], ["N", 0.0, 0.5, 0.1836], ["N", 0.1667, 0.8333, 0.1836], ["N", 0.0, 0.0, 0.1836], ["N", 0.1667, 0.3333, 0.1836], ["N", 0.3333, 0.6667, 0.1836], ["N", 0.3333, 0.1667, 0.1836], ["N", 0.5, 0.5, 0.1836], ["N", 0.6667, 0.8333, 0.1836], ["N", 0.5, 0.0, 0.1836], ["N", 0.6667, 0.3333, 0.1836], ["N", 0.8333, 0.6667, 0.1836], ["N", 0.8333, 0.1667, 0.1836], ["Ga", 0.0, 0.5, 0.2263], ["Ga", 0.1667, 0.8333, 0.2263], ["Ga", 0.0, 0.0, 0.2263], ["Ga", 0.1667, 0.3333, 0.2263], ["Ga", 0.3333, 0.6667, 0.2263], ["Ga", 0.3333, 0.1667, 0.2263], ["Ga", 0.5, 0.5, 0.2263], ["Ga", 0.6667, 0.8333, 0.2263], ["Ga", 0.5, 0.0, 0.2263], ["Ga", 0.6667, 0.3333, 0.2263], ["Ga", 0.8333, 0.6667, 0.2263], ["Ga", 0.8333, 0.1667, 0.2263], ["N", 0.1667, 0.6667, 0.2402], ["N", 0.3333, 1.0, 0.2402], ["N", 0.1667, 0.1667, 0.2402], ["N", 0.3333, 0.5, 0.2402], ["N", 0.5, 0.8333, 0.2402], ["N", 0.5, 0.3333, 0.2402], ["N", 0.6667, 0.6667, 0.2402], ["N", 0.8333, 1.0, 0.2402], ["N", 0.6667, 0.1667, 0.2402], ["N", 0.8333, 0.5, 0.2402], ["N", 0.0, 0.8333, 0.2402], ["N", 1.0, 0.3333, 0.2402], ["H", 0.3333, 1.0, 0.2624], ["H", 0.1667, 0.1667, 0.2624], ["H", 0.3333, 0.5, 0.2624], ["H", 0.5, 0.8333, 0.2624], ["H", 0.6667, 0.6667, 0.2624], ["H", 0.6667, 0.1667, 0.2624], ["H", 0.8333, 0.5, 0.2624], ["H", 0.0, 0.8333, 0.2624], ["H", 1.0, 0.3333, 0.2624], ["O", 0.9737, 0.7016, 0.8725], ["O", 0.9901, 0.4882, 0.6457], ["Ti", 0.1285, 0.1052, 0.8259], ["O", 0.7687, 0.6759, 0.7617], ["O", 0.8672, 0.2947, 0.7986], ["Ti", 0.5583, 0.928, 0.7318], ["Ti", 0.934, 0.1818, 0.771], ["O", 0.309, 0.3442, 0.91], ["O", 0.4731, 0.5225, 0.7725], ["O", 0.9149, 0.3506, 0.6936], ["Ti", 0.2061, 0.0125, 0.9434], ["O", 0.5668, 0.4545, 0.8291], ["O", 0.312, 0.997, 0.9133], ["O", 0.2595, 0.576, 0.8562], ["Ti", 0.1566, 0.1115, 0.7309], ["Ti", 0.3017, 0.4961, 0.9366], ["Er", 0.9439, 0.6989, 0.7296], ["Er", 0.3225, 0.3513, 0.6836], ["O", 0.9699, 0.477, 0.9622], ["O", 0.7043, 0.3276, 0.6529], ["O", 0.2676, 0.6439, 0.6538], ["O", 0.8462, 0.6538, 0.9595], ["O", 0.6018, 0.6332, 0.8731], ["O", 0.0462, 0.0034, 0.963], ["O", 0.9962, 0.0741, 0.7466], ["O", 0.7195, 0.8697, 0.8205], ["Er", 0.85, 0.9962, 0.681], ["O", 0.7686, 0.5435, 0.7001], ["Ti", 0.7455, 0.252, 0.8291], ["O", 0.5909, 0.8045, 0.7541], ["O", 0.1874, 0.7344, 0.901], ["O", 0.041, 0.631, 0.6932], ["Ti", 0.863, 0.5086, 0.6727], ["O", 0.788, 0.8023, 0.7086], ["Ti", 0.6673, 0.1544, 0.672], ["O", 0.2946, 0.1742, 0.6504], ["O", 0.1061, 0.6517, 0.8223], ["O", 0.4826, 0.498, 0.9545], ["O", 0.7023, 0.8288, 0.6522], ["O", 0.0211, 0.1448, 0.802], ["O", 0.155, 0.3477, 0.6508], ["Er", 0.6474, 0.6507, 0.8051], ["O", 0.269, 0.1799, 0.8589], ["Ti", 0.1559, 0.8713, 0.8871], ["Er", 0.2524, 0.7821, 0.6844], ["Er", 0.6532, 0.69, 0.9242], ["O", 0.8705, 0.1881, 0.9593], ["O", 0.4706, 0.6815, 0.825], ["O", 0.1948, 0.8557, 0.9605], ["O", 0.7072, 0.84, 0.9593], ["Ti", 0.823, 0.496, 0.9415], ["O", 0.8403, 0.6642, 0.8228], ["O", 0.8299, 0.6257, 0.6481], ["Ti", 0.4597, 0.2759, 0.8415], ["Ti", 0.4754, 0.1797, 0.7317], ["O", 0.7141, 0.0809, 0.8415], ["O", 0.1026, 0.7284, 0.7604], ["O", 0.8081, 0.1363, 0.6517], ["Er", 0.8394, 0.9876, 0.8609], ["O", 0.8988, 0.4195, 0.9117], ["O", 0.6631, 1.0, 0.6984], ["O", 0.162, 0.3633, 0.9608], ["O", 0.5049, 0.9846, 0.9592], ["Er", 0.3364, 0.5617, 0.7419], ["Ti", 0.1585, 0.0211, 0.6708], ["Er", 0.8905, 0.0182, 0.9379], ["Ti", 0.1564, 0.1973, 0.8899], ["O", 0.1242, 0.929, 0.7086], ["O", 0.3924, 0.7783, 0.7185], ["O", 0.789, 0.8864, 0.9019], ["O", 0.6667, 0.3532, 0.9587], ["O", 0.0143, 0.3466, 0.7516], ["O", 0.998, 0.978, 0.6501], ["O", 0.2334, 0.5659, 0.7842], ["Ti", 0.3884, 0.3283, 0.7715], ["O", 0.3993, 0.8546, 0.8078], ["O", 0.6461, 0.2217, 0.7105], ["O", 0.5406, 0.3236, 0.7564], ["O", 0.8652, 0.4688, 0.7463], ["O", 0.2199, 0.8949, 0.8527], ["O", 0.5382, 0.3149, 0.8777], ["Ti", 0.5701, 0.8923, 0.8283], ["O", 0.4637, 0.0109, 0.7477], ["O", 0.4412, 0.6653, 0.9114], ["O", 0.5151, 0.5715, 0.7123], ["O", 0.2204, 0.4774, 0.7016], ["Er", 0.0601, 0.5472, 0.8765], ["O", 0.8388, 0.4049, 0.8519], ["Ti", 0.8371, 0.3102, 0.7303], ["O", 0.5104, 0.033, 0.6533], ["Er", 0.6647, 0.6381, 0.6735], ["O", 0.1104, 0.1475, 0.693], ["O", 0.1262, 0.9432, 0.8052], ["O", 0.1589, 0.4815, 0.9136], ["Er", 0.7332, 0.5269, 0.865], ["O", 0.3693, 0.1923, 0.7037], ["Er", 0.3624, 0.8281, 0.9327], ["Ti", 0.0191, 0.79, 0.8328], ["O", 0.3256, 0.6496, 0.9608], ["O", 0.9927, 0.9323, 0.8477], ["O", 0.3442, 0.1737, 0.9598], ["Er", 0.4937, 0.3261, 0.9252], ["O", 0.5618, 0.2053, 0.8229], ["O", 0.1019, 0.0229, 0.9075], ["O", 0.0023, 0.2077, 0.9107], ["O", 0.1884, 0.8819, 0.6515], ["Er", 0.0127, 0.5165, 0.7823], ["Ti", 0.9928, 0.3475, 0.9347], ["Ti", 0.2845, 0.6609, 0.8186], ["O", 0.4806, 0.4845, 0.6516], ["Er", 0.2697, 0.9145, 0.7789], ["O", 0.2919, 0.1029, 0.7561], ["Ti", 0.6585, 0.6989, 0.7369], ["Ti", 0.4555, 0.6613, 0.8702], ["O", 0.0467, 0.1776, 0.8573], ["Ti", 0.1072, 0.4569, 0.6716], ["O", 0.7046, 0.5194, 0.9135], ["O", 0.7695, 0.1259, 0.7503], ["O", 0.5334, 0.8527, 0.8669], ["O", 0.3155, 0.2431, 0.8068], ["O", 0.2696, 0.3189, 0.7411]]}, "definitions": "The barrier for holes is the channel's valence edge less the insulator's, and that for electrons is the insulator's conduction edge less the channel's. By our own rule, the glass's valence edge passes over one filled level for every 20 anions, which in oxides usually puts it 0.2 to 0.7 eV under the highest, and with nitrogen can put it further. Its conduction edge passes over up to as many empty levels that are spread over fewer than ten atoms.", "notes_on_the_results": {"known_limit": "Against 12 measured cases on GaN and SiC, ten of this method's conduction edges were within about 0.8 eV, as often high as low. MgO's was about 3 eV too low, and that of an oxide of Al and Ti 1.5 eV too high. So a change in the barrier for electrons between insulators was no better than predicting none. Where our DFT code holds a lanthanide's 4f shell in the core, it uses pslibrary's PAW files with an added f projector. That projector was set by agreement with VASP, so a repeat in VASP isn't wholly independent. "}, "run_times": ["r²SCAN and HSE06 on the channel's crystal in our DFT code (4 atoms): 11 s on 16 vCPUs (Intel Xeon).", "melt, quench and vibrations of the glass with PET-MAD, 6 runs (98 atoms): 1,805 to 2,262 s each on 4 vCPUs (AMD EPYC).", "r²SCAN relaxation of the glass in our DFT code, 6 runs (98 atoms): 134 to 390 s each on 16 vCPUs (AMD EPYC).", "levels of the glass in our DFT code, once with HSE06 and twice with dielectric-dependent PBE0, 6 runs (98 atoms): 237 to 1,114 s each on 16 vCPUs (AMD EPYC, Intel Xeon).", "melt and quench of the insulator on the channel with PET-MAD, 10 runs (289 atoms): 1,018 to 2,048 s each on 16 vCPUs (AMD EPYC).", "r²SCAN relaxation of the stack in our DFT code, 10 runs (379 atoms): 440 to 1,015 s each on 16 vCPUs (AMD EPYC, Intel Xeon)."]}